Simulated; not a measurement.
{"formula": "Pb4P6N12S", "space_group": "I-43m", "property": "spin–orbit splittings at the band edges", "method": {"name": "r²SCAN with spin–orbit coupling", "program": "dft", "known_error": "In our tests on 11 semiconductors with no atom heavier than tellurium, r²SCAN's split-off energies were typically 5% under the measured ones (in Carrier and Wei, arXiv:cond-mat/0403409), while its gaps are usually too narrow, and its spin splittings have had only one test against measurement (Sakano et al., arXiv:1205.3005)."}, "notes": ["The bands, and so the gap, were made self-consistent with spin–orbit coupling, with no atom moved.", "Coordinates of k are in the reciprocal axes of the conventional cell.", "The remaining notes are on the crystal's structure and ground state.", "The gap in r²SCAN is typically 20 to 30% too narrow, by our tests.", "With spin–orbit coupling a gap in r²SCAN is usually too narrow, so it needn't be nearer the real one than the gap without."], "structure": {"cell": {"a": 8.868}, "sites": [["Pb", "8c", 0.1818, 0.1818, 0.1818], ["P", "12d", 0.25, 0.5, 0], ["N", "24g", 0.1505, 0.1505, 0.466], ["S", "2a", 0, 0, 0]], "relaxed_in": "r²SCAN", "starting_structure": "a guess, made by putting other elements into another crystal's structure, and relaxing or resizing it with learned potentials"}, "values": {"r²SCAN_gap_without_the_coupling_eV": 2.58, "r²SCAN_gap_with_the_coupling_eV": 2.4, "valence_top_at": "N", "conduction_bottom_at": "near k = (0.98, 0.01, 0.01)", "valence_spin_splitting_meV": 0, "valence_spin_splitting_coefficient_α_eV_Å": "under 0.05", "conduction_spin_splitting_meV": 3}, "ground_state": {"method": "r²SCAN", "program": "dft", "energy_above_hull_meV_per_atom": 0, "magnetic_order": "none"}, "notes_on_the_results": {"notes": ["Without the coupling, the valence edge at N has three levels within 283 meV. With it, the second pair of levels there lies 143 meV lower than the first, and the third 285 meV lower. The closest fit to one threefold level has a split-off energy of 24 meV. That doesn't count as a value, since unrelated levels can fit so small an energy by chance.", "Without the coupling, the conduction edge isn't a threefold level that lies clear of the other bands, so it gets no split-off energy.", "Spins at the valence edge: the band's two branches lie within 1 meV of each other. Near N they have no splitting that is linear in k, or one with a coefficient under 0.05 eV Å. The fit gives about 0.041, which is too small to be resolved here.", "Spins at the conduction edge: the band's two branches lie 2.6 meV apart. The edge lies 0.018 Å⁻¹ from H, where time reversal makes them meet, and 1.6 meV lower than the band there. At H the level is fourfold, or nearly, so no one linear coefficient describes it. In the directions that were tried, a step of 0.004 Å⁻¹ parts the two levels nearest the gap as an α of up to 0.08 eV Å would, which doesn't count."]}, "run_times": {"this_property": ["r²SCAN+SOC single point with band energies (23 atoms, 3×3×3 k-mesh, with a search for the band edges over many further k-points): 39 s on 16 vCPUs (AMD EPYC)."]}}